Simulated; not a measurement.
{"formula": "Nb2NiSe4S2", "space_group": "C2/m", "property": "orbital make-up of the electronic states", "method": {"name": "r²SCAN+rVV10, with Löwdin's projections of the states", "program": "our DFT code", "known_error": "In our tests on 61 crystals, our DFT code and VASP agreed within 0.05 eV on a centre and 1 point on a share nine times in ten, but another choice of orbitals often changes a share by 10 to 60% of itself, and typically moves a centre by 0.1 eV, or by 0.3 for an early metal's d and 0.7 for a metal's p."}, "notes": ["Our DFT code projects the states on free atoms' orbitals, made orthogonal by Löwdin's method, and our own script averages over energy, so counts and shares are approximate.", "A shell's centre is the mean energy of the middle 80% of its filled states, over all its element's atoms, and its marks are the means around their 10% and 90% points. Its count includes its share of the bonds, so a formally empty shell has one too.", "Energies are from the Fermi level, and states are counted down to −12 eV, or −17 for Nb 4d, Se 4p and S 3p. A shell may have gaps between its marks, so its centre is a mean and needn't be a level. Weight in a distant band can pull a mark far out, and the centre too.", "Densities of states are of both spins, and are converged to about 5%, except beside narrow peaks and in dips. Those at the Fermi level are averaged over about 0.1 eV, so beside a steep edge they take in its tail.", "The rest of the states lies in shells that aren't named, such as most elements' outer s, or in no orbital, as between the atoms. Most metals' empty p shells aren't projected on, so their neighbours' counts and shares take in part of that weight.", "These states are calculated without spin–orbit coupling, which would split Se 4p."], "structure": {"cell": {"a": 12.47, "b": 3.351, "c": 10.54, "beta": 120.79}, "sites": [["Ni", "2a", 0, 0, 0], ["Nb", "4i", 0.321, 0, 0.7157], ["Se", "4i", 0.2165, 0, 0.1228], ["Se", "4i", 0.3485, 0, 0.4731], ["S", "4i", 0.01, 0, 0.2136]], "relaxed_in": "r²SCAN+rVV10", "starting_structure": "a calculated one from the Open Quantum Materials Database"}, "values": {"filled_shells": {"Ni 3d": {"electrons_per_atom": 8.7, "centre_eV": -1.99, "lower_mark_eV": -4.1, "upper_mark_eV": -0.9}, "Nb 4d": {"electrons_per_atom": 4.0, "centre_eV": null, "lower_mark_eV": null, "upper_mark_eV": -0.9}, "Se 4p": {"electrons_per_atom": 4.3, "centre_eV": -3.01, "lower_mark_eV": -5.3, "upper_mark_eV": -0.9}, "S 3p": {"electrons_per_atom": 4.4, "centre_eV": -3.54, "lower_mark_eV": -5.4, "upper_mark_eV": -1.3}}, "states_at_the_fermi_level_per_eV_per_atom": 0.19, "mean_states_per_eV_per_atom_in_ranges_from_the_fermi_level": {"−1.5 to 0 eV": 0.79, "−0.3 to 0 eV": 0.3, "0 to 0.3 eV": 0.15, "0 to 1.5 eV": 0.34}, "shares_at_the_fermi_level_percent": {"Nb 4d": 51, "Se 4p": 21, "Ni 3d": 11, "S 3p": 9, "the rest": 8}, "states_at_the_fermi_level_per_eV_per_atom_of_its_element": {"Ni 3d": 0.19, "Nb 4d": 0.44, "Se 4p": 0.091, "S 3p": 0.079}}, "ground_state": {"method": "r²SCAN+rVV10", "program": "our DFT code", "energy_above_hull_meV_per_atom": 42, "magnetic_order": "none"}, "notes_on_the_results": {"notes": ["Part of Nb 4d lies far down, among the s bands, which pull its lower mark down to −9.4 eV, and can pull its centre too, which comes out at −3.30 eV, so neither is given as a value.", "Within 1.5 eV of the Fermi level the density of states, per eV and atom and averaged over about 0.1 eV, is highest (1.40) at −1.35 eV. It stays above half of that from −2.23 to −0.83 eV, which reaches beyond those 1.5 eV. Within 1.5 eV of the Fermi level it is lowest (0.14) at +0.20 eV."]}, "run_times": {"this_property": ["Our DFT code, r²SCAN+rVV10 single point with density of states (9 atoms, 11×11×11 k-mesh, 21×21×21 k-mesh for the density of states): 2.2 min on 16 vCPUs (AMD EPYC)."]}}